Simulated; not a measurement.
{"material": "HfSi on AlGaAs₂(001)", "family": "semiconductors under one contact", "design": {"semiconductor": "AlGaAs2", "face": "(001)", "contact": "HfSi"}, "name": "HfSi on AlGaAs₂(001)", "semiconductor": "AlGaAs2", "semiconductor_face": "(001)", "contact": "HfSi", "contact_structure": "FeB type", "contact_space_group": "Pnma", "spin": "none, so any magnetic order is left out", "terminating_element": null, "segregated_element": null, "method": "Periodic cells of alternating semiconductor and contact, each with two interfaces and its own orientation of the contact, which takes the strain. The learned potential PET-MAD chose each cell's endings and arrangement. Our DFT code then relaxed all but the semiconductor's middle in r²SCAN (PAW, 480 eV). A barrier joins r²SCAN's Fermi level to the bulk's HSE06 band edges through the electrostatic potential in that middle, with spin–orbit coupling in the valence edge. It and the interface energy are means of the cell's two interfaces. The interface energy is against the bulk semiconductor and the strained contact, whose strain energy is the learned potential's, at the chemical potentials given, which are in the middle of any range that is left free, and against the pure element for any added atoms. That with no reservoir has each cell at the potentials that favour it least, of those that the two crystals allow with the difference between the two mixed elements held as given. A relaxation has settled once its forces are under 0.12 eV/Å and the next step promises under 0.03 eV, or once they are under 0.35 eV/Å and two steps have gained under 0.03 eV.", "check_against_measurements": {"summary": "The calculated electron barriers were compared with 84 published values, for cleanly laid metals and a few silicides on 16 semiconductors, and their difference between two semiconductors under one contact was 0.42 eV off (root mean square), or 0.38 eV without two partly finished cases. Diamond, SiC, GaN and ZnO were then set aside, as their barriers had been 0.6 to 1.2 eV off in separate checks of changing the contact, and on the other eleven it was 0.30 eV off, against 0.58 eV for predicting none, with barriers that were 0.16 eV too low on average, and nearly 0.4 eV on ZnS, ZnTe and CdTe. The difference between two contacts on one III–V crystal was worse than predicting none, and so was that between two nitrides or other such compounds on Si or Ge. On Ge, counting a later comparison, six of the seven contacts that were calculated under 0.35 eV measure 0.49 to 0.60. The ordered alloys, InAs, GaSb, AlSb, AlP, BP, BAs, BeTe, CdSe, the polar faces of CdS, compound contacts on any of these but Si and Ge, hole barriers, interface energies and the effect of changing the face are unchecked.", "properties": {"electron barrier": {"bar": "missed, with an error in a change of 0.42 eV, against a bar of 0.40 and 1.50 for predicting no change, once two partly finished cases are counted", "least_change_taken_as_resolved": "0.45 eV"}}, "failed": {"a barrier's change between two contacts on one III–V crystal": "an error in a change of 0.22 eV, against a bar of 0.40 and 0.17 for predicting no change", "a barrier's change between two nitrides or other such compounds on Si or Ge": "an error in a change of 0.36 eV, against a bar of 0.40 and 0.26 for predicting no change"}}, "notes": ["with one cell, the barrier is that of the arrangement found, and another search could give a different one", "arsenic's chemical potential is against its layers as r²SCAN relaxed them, which lie much further apart than in grey arsenic", "every interface is clean and at 0 K; the search lets the outer 3 to 4 Å of each crystal mix, which for a reactive metal can take up most or all of the contact, as that may be only 11 Å thick", "the search is short and can miss the lowest arrangement, and the barriers have no image lowering or band bending", "the k-mesh is shifted to leave out the zone's centre, so states at a band's very edge aren't sampled; a negative barrier means that the Fermi level lies in the band, and its size is rough", "VASP supplied the band edges' small steps from the k-mesh to the true extrema, and the spin–orbit shift", "the two mixed elements' chemical potentials differ as the energies of formation of AlAs and GaAs do, or as nearly as the contact allows", "AlGaAs₂ is an ordered crystal, which stands for the alloy with equal parts", "a parent compound's calculated gap is 0.2 to 0.4 eV too narrow, so this crystal's is probably narrower than the real alloy's"], "caution": "Some of these results are doubtful; see the notes after them.", "electron_barrier_eV": 0.98, "hole_barrier_eV": 0.76, "hse06_band_gap_eV": 1.74, "interface_energy_J_per_m2": 1.02, "interface_energy_with_no_reservoir_J_per_m2": 1.99, "values_are": "means over the cells", "cells_without_a_result": 0, "barrier_standard_error_eV": 0.14, "barrier_standard_error_is": "from the 0.14 eV by which such a contact's cells usually scatter", "chemical_potentials_against_the_elements_eV": {"Al": -0.79, "Ga": -0.45, "As": -0.45, "Hf": -0.86, "Si": -0.86}, "cells": [{"contact_face": "(100)", "contact_strains_percent": [3.1, -4.8], "area_angstrom2": 96.7, "formula": "Al24As55Ga24Hf50Si40", "electron_barrier_eV": 0.98, "hole_barrier_eV": 0.76, "interface_energy_J_per_m2": 1.02, "rough_electron_barriers_at_the_semiconductors_upper_and_lower_faces_from_the_field_in_its_middle_eV": [0.93, 1.04], "k_mesh": [4, 4, 1], "largest_force_eV_per_angstrom": 0.117, "relaxation_settled": true, "thickest_mixed_layer_angstrom": 0.0, "contact_atoms": 90, "contact_atoms_over_3.6_angstrom_from_the_semiconductors": 70, "structure_from_the_learned_potential": {"lattice_angstrom": [[4.015, 8.029, 0.0], [-8.029, 8.029, 0.0], [1.294, 2.86, 40.461]], "species": ["Si", "Si", "Si", "Si", "Si", "Si", "Si", "Si", "Si", "Si", "Hf", "Hf", "Hf", "Hf", "Hf", "Hf", "Hf", "Hf", "Hf", "Hf", "As", "As", "As", "As", "As", "As", "As", "Al", "Al", "Al", "Al", "Al", "Al", "As", "As", "As", "As", "As", "As", "Ga", "Ga", "Ga", "Ga", "Ga", "Ga", "As", "As", "As", "As", "As", "As", "Al", "Al", "Al", "Al", "Al", "Al", "As", "As", "As", "As", "As", "As", "Ga", "Ga", "Ga", "Ga", "Ga", "Ga", "As", "As", "As", "As", "As", "As", "Al", "Al", "Al", "Al", "Al", "Al", "As", "As", "As", "As", "As", "As", "Ga", "Ga", "Ga", "Ga", "Ga", "Ga", "As", "As", "As", "As", "As", "As", "Al", "Al", "Al", "Al", "Al", "Al", "As", "As", "As", "As", "As", "As", "Ga", "Ga", "Ga", "Ga", "Ga", "As", "Ga", "As", "As", "As", "As", "As", "Hf", "Hf", "Hf", "Hf", "Hf", "Hf", "Hf", "Hf", "Hf", "Hf", "Si", "Si", "Si", "Si", "Si", "Si", "Si", "Si", "Si", "Si", "Hf", "Hf", "Hf", "Hf", "Hf", "Hf", "Hf", "Hf", "Hf", "Hf", "Si", "Si", "Si", "Si", "Si", "Si", "Si", "Si", "Si", "Si", "Hf", "Hf", "Hf", "Hf", "Hf", "Hf", "Hf", "Hf", "Hf", "Hf", "Si", "Si", "Si", "Si", "Si", "Si", "Si", "Si", "Si", "Si", "Hf", "Hf", "Hf", "Hf", "Hf", "Hf", "Hf", "Hf", "Hf", "Hf"], "cartesian_positions_angstrom": [[-1.314, 1.389, -15.412], [-0.53, 7.783, -15.363], [-6.107, 11.002, -15.345], [-2.933, 12.628, -15.323], [-3.723, 6.183, -15.323], [0.433, 9.88, -14.744], [-0.322, 3.48, -14.721], [-5.995, 6.69, -14.668], [-2.785, 8.297, -14.673], [-5.18, 13.101, -14.618], [1.72, 7.399, -13.962], [-7.17, 9.001, -13.9], [-0.705, 12.158, -13.885], [-1.476, 5.753, -13.86], [-3.913, 10.632, -13.822], [-1.91, 2.565, -12.867], [-1.116, 9.0, -12.767], [-4.344, 7.403, -12.684], [-3.53, 13.91, -12.664], [1.247, 4.151, -12.606], [-5.567, 9.733, -11.957], [-3.214, 4.955, -11.934], [0.25, 6.68, -11.932], [3.223, 8.241, -11.89], [-2.326, 11.544, -11.792], [-0.837, 3.904, -10.868], [-2.582, 7.997, -10.812], [-5.823, 5.979, -10.301], [2.103, 9.772, -10.041], [1.902, 5.587, -10.028], [-6.1, 10.79, -9.851], [-2.102, 10.103, -9.778], [-1.957, 5.928, -9.719], [-3.955, 14.054, -8.772], [0.052, 10.011, -8.588], [0.008, 2.006, -8.515], [-4.085, 5.92, -8.486], [-4.124, 10.17, -8.464], [0.085, 6.027, -8.381], [-3.971, 15.983, -7.189], [-4.065, 8.026, -7.136], [-4.001, 12.175, -7.109], [-0.013, 11.992, -7.065], [0.034, 8.05, -7.054], [-0.015, 4.003, -7.025], [-2.018, 12.042, -5.656], [-6.036, 8.017, -5.681], [2.025, 4.027, -5.655], [2.066, 8.034, -5.686], [-2.029, 4.007, -5.64], [-2.025, 8.036, -5.698], [-2.007, 10.037, -4.256], [-6.022, 6.022, -4.256], [-6.022, 10.037, -4.256], [2.007, 6.022, -4.256], [2.007, 10.037, -4.256], [-2.007, 6.022, -4.256], [0.0, 10.037, -2.844], [-4.015, 6.022, -2.844], [-4.015, 10.037, -2.844], [-4.015, 14.051, -2.844], [0.0, 2.007, -2.844], [0.0, 6.022, -2.844], [0.0, 12.044, -1.422], [-4.015, 8.029, -1.422], [-4.015, 12.044, -1.422], [0.0, 0.0, -1.422], [0.0, 4.015, -1.422], [0.0, 8.029, -1.422], [-2.007, 12.044, 0.0], [-6.022, 8.029, 0.0], [2.007, 4.015, 0.0], [2.007, 8.029, 0.0], [-2.007, 4.015, 0.0], [-2.007, 8.029, 0.0], [-2.007, 10.037, 1.411], [-6.022, 6.022, 1.411], [-6.022, 10.037, 1.411], [2.007, 6.022, 1.411], [2.007, 10.037, 1.411], [-2.007, 6.022, 1.411], [0.0, 10.037, 2.822], [-4.015, 6.022, 2.822], [-4.015, 10.037, 2.822], [-4.015, 14.051, 2.822], [0.0, 2.007, 2.822], [0.0, 6.022, 2.822], [0.0, 12.044, 4.245], [-4.015, 8.029, 4.245], [-4.015, 12.044, 4.245], [0.0, 0.0, 4.245], [0.0, 4.015, 4.245], [0.0, 8.029, 4.245], [-1.981, 12.022, 5.689], [-6.014, 8.032, 5.661], [1.991, 4.01, 5.681], [1.983, 8.015, 5.701], [-2.015, 4.054, 5.606], [-1.986, 8.004, 5.74], [-1.829, 2.08, 6.976], [-2.191, 14.058, 7.043], [-5.849, 10.022, 7.082], [-2.127, 5.949, 7.132], [-1.858, 10.03, 7.143], [1.815, 5.996, 7.132], [0.146, 1.999, 8.396], [-4.197, 13.918, 8.472], [-4.243, 6.158, 8.485], [0.304, 10.266, 8.516], [-3.825, 10.182, 8.55], [-0.208, 5.708, 8.629], [3.473, 8.028, 9.519], [-3.632, 8.129, 9.847], [-4.036, 4.203, 9.907], [0.333, 3.713, 10.219], [-4.231, 12.089, 10.222], [1.271, 8.942, 10.36], [-1.059, 7.037, 10.511], [-2.197, 4.573, 11.553], [-1.485, 11.114, 11.622], [-4.703, 9.363, 11.798], [1.12, 6.18, 11.816], [-3.773, 15.81, 11.808], [-1.062, 2.178, 12.469], [-5.868, 11.817, 12.483], [-3.314, 7.12, 12.52], [-0.19, 8.675, 12.573], [-2.71, 13.401, 12.578], [-3.826, 3.84, 13.645], [-0.634, 5.437, 13.672], [-3.017, 10.236, 13.683], [-6.247, 8.608, 13.748], [2.598, 7.018, 13.76], [-5.069, 6.322, 14.435], [0.509, 3.115, 14.462], [1.35, 9.564, 14.499], [-4.313, 12.729, 14.512], [-1.87, 7.958, 14.529], [-2.831, 5.842, 15.143], [-2.03, 12.268, 15.143], [-5.248, 10.641, 15.156], [0.374, 7.446, 15.169], [-0.43, 1.032, 15.179], [-3.259, 14.723, 16.08], [-1.665, 3.508, 16.07], [-4.07, 8.301, 16.081], [1.536, 5.085, 16.085], [-0.855, 9.936, 16.066], [-3.672, 11.528, 17.144], [1.944, 8.32, 17.155], [-4.474, 5.11, 17.14], [-6.885, 9.928, 17.154], [-1.269, 6.711, 17.151], [-4.833, 13.846, 18.071], [0.79, 10.64, 18.07], [-5.634, 7.422, 18.073], [-0.019, 4.21, 18.078], [-2.421, 9.033, 18.07], [-1.476, 11.156, 18.665], [-7.899, 7.939, 18.666], [-2.284, 4.73, 18.67], [-4.686, 9.545, 18.668], [0.93, 6.332, 18.669], [-2.636, 13.475, 19.602], [-1.033, 2.234, 19.605], [-3.441, 7.053, 19.604], [-5.847, 11.869, 19.604], [-0.231, 8.658, 19.602], [-3.039, 10.264, 20.662], [2.583, 7.051, 20.66], [0.168, 11.871, 20.662], [-6.249, 8.658, 20.662], [-0.633, 5.447, 20.663], [-4.28, 12.761, 21.597], [1.327, 9.546, 21.596], [-5.093, 6.34, 21.602], [0.533, 3.126, 21.599], [-1.883, 7.943, 21.6], [-2.025, 12.244, 22.198], [-0.414, 1.003, 22.186], [-2.83, 5.823, 22.197], [-5.231, 10.639, 22.197], [0.387, 7.429, 22.19], [-3.268, 14.75, 23.126], [-1.677, 3.498, 23.096], [-4.076, 8.322, 23.133], [1.565, 5.119, 23.104], [-0.876, 9.925, 23.12], [-3.671, 11.523, 24.203], [1.965, 8.315, 24.18], [-4.489, 5.109, 24.197], [-6.88, 9.908, 24.186], [-1.254, 6.714, 24.186]]}, "structure_relaxed_in_r2scan": {"lattice_angstrom": [[4.015, 8.029, 0.0], [-8.029, 8.029, 0.0], [1.27, 2.947, 40.418]], "species": ["Si", "Si", "Si", "Si", "Si", "Si", "Si", "Si", "Si", "Si", "Hf", "Hf", "Hf", "Hf", "Hf", "Hf", "Hf", "Hf", "Hf", "Hf", "As", "As", "As", "As", "As", "As", "As", "Al", "Al", "Al", "Al", "Al", "Al", "As", "As", "As", "As", "As", "As", "Ga", "Ga", "Ga", "Ga", "Ga", "Ga", "As", "As", "As", "As", "As", "As", "Al", "Al", "Al", "Al", "Al", "Al", "As", "As", "As", "As", "As", "As", "Ga", "Ga", "Ga", "Ga", "Ga", "Ga", "As", "As", "As", "As", "As", "As", "Al", "Al", "Al", "Al", "Al", "Al", "As", "As", "As", "As", "As", "As", "Ga", "Ga", "Ga", "Ga", "Ga", "Ga", "As", "As", "As", "As", "As", "As", "Al", "Al", "Al", "Al", "Al", "Al", "As", "As", "As", "As", "As", "As", "Ga", "Ga", "Ga", "Ga", "Ga", "As", "Ga", "As", "As", "As", "As", "As", "Hf", "Hf", "Hf", "Hf", "Hf", "Hf", "Hf", "Hf", "Hf", "Hf", "Si", "Si", "Si", "Si", "Si", "Si", "Si", "Si", "Si", "Si", "Hf", "Hf", "Hf", "Hf", "Hf", "Hf", "Hf", "Hf", "Hf", "Hf", "Si", "Si", "Si", "Si", "Si", "Si", "Si", "Si", "Si", "Si", "Hf", "Hf", "Hf", "Hf", "Hf", "Hf", "Hf", "Hf", "Hf", "Hf", "Si", "Si", "Si", "Si", "Si", "Si", "Si", "Si", "Si", "Si", "Hf", "Hf", "Hf", "Hf", "Hf", "Hf", "Hf", "Hf", "Hf", "Hf"], "cartesian_positions_angstrom": [[-1.295, 1.31, -15.43], [-0.509, 7.697, -15.391], [-6.091, 10.931, -15.374], [-2.899, 12.555, -15.348], [-3.7, 6.107, -15.357], [0.445, 9.783, -14.755], [-0.31, 3.393, -14.732], [-5.958, 6.621, -14.675], [-2.773, 8.223, -14.681], [-5.148, 13.032, -14.637], [1.732, 7.33, -13.981], [-7.16, 8.927, -13.926], [-0.669, 12.078, -13.908], [-1.482, 5.688, -13.88], [-3.905, 10.559, -13.867], [-1.908, 2.481, -12.878], [-1.108, 8.898, -12.758], [-4.319, 7.373, -12.688], [-3.505, 13.871, -12.676], [1.285, 4.114, -12.668], [-5.577, 9.714, -11.968], [-3.249, 4.947, -11.921], [0.211, 6.64, -11.934], [3.224, 8.182, -11.865], [-2.328, 11.507, -11.839], [-0.897, 4.003, -10.996], [-2.618, 8.012, -10.747], [-5.824, 6.034, -10.259], [2.114, 9.827, -10.049], [1.886, 5.637, -10.081], [-6.04, 10.781, -9.869], [-2.104, 10.135, -9.789], [-1.948, 5.966, -9.704], [-3.972, 14.059, -8.762], [0.056, 10.026, -8.592], [0.03, 2.044, -8.525], [-4.077, 5.928, -8.464], [-4.106, 10.199, -8.426], [0.096, 6.029, -8.373], [-3.969, 16.011, -7.2], [-4.061, 8.036, -7.128], [-4.021, 12.193, -7.074], [-0.02, 11.993, -7.056], [0.04, 8.067, -7.061], [-0.025, 4.013, -7.018], [-2.024, 12.044, -5.649], [-6.038, 8.023, -5.682], [2.006, 4.028, -5.641], [2.07, 8.041, -5.691], [-2.037, 4.009, -5.639], [-2.02, 8.04, -5.702], [-2.007, 10.037, -4.256], [-6.022, 6.022, -4.256], [-6.022, 10.037, -4.256], [2.007, 6.022, -4.256], [2.007, 10.037, -4.256], [-2.007, 6.022, -4.256], [0.0, 10.037, -2.844], [-4.015, 6.022, -2.844], [-4.015, 10.037, -2.844], [-4.015, 14.051, -2.844], [0.0, 2.007, -2.844], [0.0, 6.022, -2.844], [0.0, 12.044, -1.422], [-4.015, 8.029, -1.422], [-4.015, 12.044, -1.422], [0.0, 0.0, -1.422], [0.0, 4.015, -1.422], [0.0, 8.029, -1.422], [-2.007, 12.044, 0.0], [-6.022, 8.029, 0.0], [2.007, 4.015, 0.0], [2.007, 8.029, 0.0], [-2.007, 4.015, 0.0], [-2.007, 8.029, 0.0], [-2.007, 10.037, 1.411], [-6.022, 6.022, 1.411], [-6.022, 10.037, 1.411], [2.007, 6.022, 1.411], [2.007, 10.037, 1.411], [-2.007, 6.022, 1.411], [0.0, 10.037, 2.822], [-4.015, 6.022, 2.822], [-4.015, 10.037, 2.822], [-4.015, 14.051, 2.822], [0.0, 2.007, 2.822], [0.0, 6.022, 2.822], [0.0, 12.044, 4.245], [-4.015, 8.029, 4.245], [-4.015, 12.044, 4.245], [0.0, 0.0, 4.245], [0.0, 4.015, 4.245], [0.0, 8.029, 4.245], [-1.982, 12.02, 5.68], [-6.013, 8.014, 5.648], [1.993, 4.011, 5.68], [1.987, 8.009, 5.694], [-2.017, 4.054, 5.597], [-1.992, 8.0, 5.73], [-1.839, 2.078, 6.97], [-2.165, 14.049, 7.054], [-5.855, 10.001, 7.063], [-2.116, 5.944, 7.139], [-1.87, 10.027, 7.134], [1.818, 5.997, 7.148], [0.143, 1.984, 8.378], [-4.175, 13.92, 8.472], [-4.22, 6.137, 8.512], [0.282, 10.24, 8.497], [-3.842, 10.162, 8.534], [-0.204, 5.691, 8.642], [3.458, 8.025, 9.536], [-3.599, 8.126, 9.864], [-3.998, 4.161, 9.917], [0.391, 3.676, 10.2], [-4.345, 12.058, 10.176], [1.259, 8.936, 10.352], [-1.064, 6.976, 10.578], [-2.208, 4.601, 11.561], [-1.504, 11.155, 11.644], [-4.681, 9.36, 11.803], [1.12, 6.174, 11.787], [-3.777, 15.823, 11.809], [-1.043, 2.208, 12.479], [-5.867, 11.811, 12.488], [-3.279, 7.132, 12.552], [-0.228, 8.734, 12.581], [-2.738, 13.418, 12.6], [-3.832, 3.886, 13.673], [-0.622, 5.494, 13.691], [-3.034, 10.244, 13.717], [-6.249, 8.644, 13.757], [2.569, 7.043, 13.765], [-5.076, 6.344, 14.448], [0.508, 3.141, 14.475], [1.339, 9.596, 14.492], [-4.335, 12.749, 14.522], [-1.866, 7.98, 14.559], [-2.818, 5.85, 15.172], [-2.037, 12.289, 15.168], [-5.245, 10.649, 15.196], [0.376, 7.475, 15.204], [-0.434, 1.052, 15.197], [-3.266, 14.742, 16.067], [-1.668, 3.522, 16.073], [-4.067, 8.308, 16.088], [1.534, 5.105, 16.083], [-0.863, 9.959, 16.069], [-3.67, 11.539, 17.17], [1.946, 8.334, 17.177], [-4.471, 5.124, 17.159], [-6.883, 9.934, 17.176], [-1.264, 6.72, 17.179], [-4.834, 13.855, 18.053], [0.792, 10.646, 18.053], [-5.636, 7.425, 18.055], [-0.017, 4.215, 18.063], [-2.42, 9.041, 18.059], [-1.481, 11.176, 18.677], [-7.902, 7.956, 18.675], [-2.289, 4.745, 18.68], [-4.692, 9.559, 18.678], [0.926, 6.352, 18.678], [-2.646, 13.485, 19.568], [-1.034, 2.242, 19.567], [-3.447, 7.059, 19.566], [-5.852, 11.88, 19.568], [-0.236, 8.671, 19.57], [-3.046, 10.273, 20.658], [2.58, 7.061, 20.655], [0.165, 11.874, 20.66], [-6.251, 8.664, 20.659], [-0.637, 5.456, 20.658], [-4.284, 12.772, 21.551], [1.327, 9.558, 21.546], [-5.095, 6.347, 21.551], [0.533, 3.138, 21.551], [-1.886, 7.953, 21.546], [-2.024, 12.241, 22.176], [-0.41, 1.005, 22.171], [-2.826, 5.818, 22.176], [-5.229, 10.636, 22.177], [0.389, 7.428, 22.168], [-3.265, 14.754, 23.065], [-1.671, 3.499, 23.039], [-4.068, 8.322, 23.061], [1.564, 5.126, 23.045], [-0.87, 9.927, 23.053], [-3.678, 11.539, 24.165], [1.958, 8.32, 24.141], [-4.494, 5.116, 24.161], [-6.881, 9.922, 24.156], [-1.263, 6.723, 24.148]]}}], "notes_on_the_results": {"notes": ["in cell 1 the two interfaces together are rich in the semiconductor's anions, as the search could choose among a face's endings and add atoms; a real contact with fewer to draw on could have another barrier", "the search could add or remove atoms at the chemical potentials given, as if from a reservoir, and the interface energy includes what that gained; had the two crystals been their only source, with pure elements left over or the alloy's proportions shifted, the same cells would give 1.99 J/m², or less if those elements reacted in turn", "along (001) this ordered alloy is a stack of pure planes, and the search tried only three of each face's four endings, so which parent compound's layer meets the contact, and a surplus of up to a plane, may come from that limit or from only a slight preference"]}, "run_times": ["structure search with the learned potential PET-MAD, 3 runs (123 to 193 atoms): 463 to 621 s each on 16 vCPUs (Intel Xeon).", "r²SCAN relaxation in our DFT code (193 atoms): 681 s on 16 vCPUs (AMD EPYC).", "r²SCAN single point in our DFT code (193 atoms): 1,766 s on 60 vCPUs (Intel Xeon)."]}